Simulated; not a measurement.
{"formula": "Ba2Au5Ga4", "space_group": "Fmmm", "property": "orbital make-up of the electronic states", "method": {"name": "r²SCAN, with Löwdin's projections of the states", "program": "our DFT code", "known_error": "In our tests on 61 crystals, our DFT code and VASP agreed within 0.05 eV on a centre and 1 point on a share nine times in ten, but another choice of orbitals often changes a share by 10 to 60% of itself, and typically moves a centre by 0.1 eV, or by 0.3 for an early metal's d and 0.7 for a metal's p."}, "notes": ["Our DFT code projects the states on free atoms' orbitals, made orthogonal by Löwdin's method, and our own script averages over energy, so counts and shares are approximate.", "A shell's centre is the mean energy of the middle 80% of its filled states, over all its element's atoms, and its marks are the means around their 10% and 90% points. Its count includes its share of the bonds, so a formally empty shell has one too.", "Energies are from the Fermi level, and states are counted down to −12 eV, or −17 for Ba 5p, Ga 4s and Ga 4p. A shell may have gaps between its marks, so its centre is a mean and needn't be a level. Weight in a distant band can pull a mark far out, and the centre too.", "Densities of states are of both spins, and are converged to about 5%, except beside narrow peaks and in dips. Those at the Fermi level are averaged over about 0.1 eV, so beside a steep edge they take in its tail.", "The rest of the states lies in shells that aren't named, such as most elements' outer s, or in no orbital, as between the atoms. Most metals' empty p shells aren't projected on, so their neighbours' counts and shares take in part of that weight.", "The empty d shell of Ba is projected on for the shares, and not for the counts.", "The d shell of Ba is wide enough to take in part of the neighbours' states, so its weight at the Fermi level can be too high.", "These states are calculated without spin–orbit coupling, which would split Au 5d and Ba 5p."], "structure": {"cell": {"a": 6.263, "b": 10.988, "c": 14.873}, "sites": [["Ba", "8i", 0, 0, 0.3611], ["Au", "4a", 0, 0, 0], ["Au", "8e", 0.25, 0.25, 0], ["Au", "8f", 0.25, 0.25, 0.25], ["Ga", "16m", 0, 0.161, 0.1269]], "relaxed_in": "r²SCAN", "starting_structure": "a calculated one from the Alexandria database"}, "values": {"filled_shells": {"Ba 5p": {"electrons_per_atom": 6.0, "centre_eV": -14.07, "lower_mark_eV": -14.2, "upper_mark_eV": -13.7}, "Au 5d": {"electrons_per_atom": 9.6, "centre_eV": -4.96, "lower_mark_eV": -6.2, "upper_mark_eV": -3.7}, "Ga 4s": {"electrons_per_atom": 1.5, "centre_eV": -6.41, "lower_mark_eV": -9.1, "upper_mark_eV": -1.3}, "Ga 4p": {"electrons_per_atom": 2.5, "centre_eV": -3.25, "lower_mark_eV": -7.1, "upper_mark_eV": -0.4}}, "states_at_the_fermi_level_per_eV_per_atom": 0.43, "mean_states_per_eV_per_atom_in_ranges_from_the_fermi_level": {"−1.5 to 0 eV": 0.36, "−0.3 to 0 eV": 0.46, "0 to 0.3 eV": 0.43, "0 to 1.5 eV": 0.4}, "shares_at_the_fermi_level_percent": {"Ga 4p": 42, "Ba 5d": 27, "Au 5d": 9, "Ga 4s": 6, "the rest": 16}, "states_at_the_fermi_level_per_eV_per_atom_of_its_element": {"Ba 5d": 0.63, "Au 5d": 0.084, "Ga 4s": 0.072, "Ga 4p": 0.5}}, "ground_state": {"method": "r²SCAN", "program": "our DFT code", "energy_above_hull_meV_per_atom": 64, "magnetic_order": "none"}, "notes_on_the_results": {"notes": ["Within 1.5 eV of the Fermi level the density of states, per eV and atom and averaged over about 0.1 eV, is highest (0.49) at the lower end of that range. Within 1.5 eV of the Fermi level it is lowest (0.28) at −0.65 eV."]}, "run_times": {"this_property": ["Our DFT code, r²SCAN single point with density of states, 2 runs (11 atoms, 7×7×7 k-mesh, 13×13×13 k-mesh for the density of states): 88 s to 1.7 min each on 16 vCPUs (Intel Xeon).", "Of these, the runs added for the analysis of the shells (methods run: r²SCAN) used 27 vCPU-minutes.", "Of these, the runs added for the analysis of the Fermi level (methods run: r²SCAN) used 23 vCPU-minutes.", "A calculation may also rest on runs that weren't added for it."]}}